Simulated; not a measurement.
{"formula": "HfTiCu", "space_group": "P4/nmm", "property": "relaxed structure and formation energy", "method": {"name": "r²SCAN", "program": "dft", "known_error": "On alloys and other crystals with few anions or none in our tests, it missed measured formation enthalpies by 0.05 eV per atom and volumes by 1.5% on average. Its competing phases and elements may have used any of our builds. Put on one zero, their energies agreed within 0.13 meV per atom in nine of ten, but about one magnetic run in fifty ended in another state."}, "notes": ["A learned potential took the relaxation's first steps, and DFT finished it. No distortion of lower symmetry was looked for, except any that an order of spins or orbitals brings, so the crystal may be unstable against one.", "The values with spin–orbit coupling rest on a further run, with no atom moved. All the others leave it out.", "The hull is built from a list of measured and predicted phases of these elements, in the same method. Most of those were relaxed by a learned potential and then loosely by DFT, which in a few left the potential's cell as it was.", "In our tests the cohesive energies of 22 transition metals missed by 0.4 eV per atom on average, and a compound carries its elements' errors in proportion.", "The states at the Fermi level are averaged over about 0.1 eV.", "The formation energy is relative to hcp Hf, ω-Ti (lower in r²SCAN than its usual form) and fcc Cu.", "Our list of phases has no other structure of this formula, so none was compared."], "values": {"formation_energy_eV_per_atom": -0.124, "energy_above_hull_meV_per_atom": 11, "cohesive_energy_eV_per_atom": 5.1, "band_gap_eV": 0.0, "states_at_fermi_level_per_eV_per_atom": 0.47, "unenhanced_sommerfeld_coefficient_mJ_per_K2_per_mol_of_atoms": 1.12, "density_g_per_cm3": 9.54, "volume_Å3_per_atom": 16.83, "magnetic_order": "none", "formation_energy_with_spin_orbit_eV_per_atom": -0.125, "band_gap_with_spin_orbit_eV": 0.0, "states_at_fermi_level_with_spin_orbit_per_eV_per_atom": 0.48, "dimensions_of_bonding": 3, "is_polar": false, "nearest_neighbours_Å": {"Ti–Cu": 2.65, "Hf–Cu": 2.87}, "neighbours": {"Hf": "4 Cu at 2.87 Å, 8 Hf at 3.07 Å and 1 Ti at 3.40 Å", "Ti": "4 Cu at 2.65 Å, 8 Ti (4 at 2.79 and 4 at 3.07 Å) and 1 Hf at 3.40 Å [1 more Cu at 3.28 Å]", "Cu": "4 Ti at 2.65 Å, 4 Hf at 2.87 Å and 4 Cu at 3.07 Å"}, "lowest_mixture_of_other_formulas": [{"formula": "Hf2Cu", "space_group": "I4/mmm", "share_of_atoms": 0.5, "formation_energy_eV_per_atom": -0.153, "structure_is_from": "the Materials Project"}, {"formula": "Ti2Cu", "space_group": "I4/mmm", "share_of_atoms": 0.5, "formation_energy_eV_per_atom": -0.117, "structure_is_from": "the Materials Project"}], "energy_above_that_mixture_meV_per_atom": 11}, "structure": {"origin_choice": 2, "cell": {"a": 3.068, "c": 10.726}, "sites": [["Hf", "2c", 0.25, 0.25, 0.1013], ["Ti", "2c", 0.25, 0.25, 0.418], ["Cu", "2c", 0.25, 0.25, 0.7239]], "relaxed_in": "r²SCAN", "before_relaxation": {"source": "a calculated one from the Open Quantum Materials Database", "space_group": "P4/nmm", "origin_choice": 2, "cell": {"a": 3.074, "c": 10.705}, "sites": [["Hf", "2c", 0.25, 0.25, 0.1007], ["Ti", "2c", 0.25, 0.25, 0.4193], ["Cu", "2c", 0.25, 0.25, 0.7246]]}}, "notes_on_the_results": {"notes": ["The relaxed crystal is itself among the listed phases, one from OQMD.", "No lower state came from starting with parallel or opposed spins."]}, "run_times": {"relaxation_and_ground_state": ["The learned potential PET-MAD, first guess at the structure, which DFT may not use (6 atoms): 9 s on 4 vCPUs (Intel Xeon).", "r²SCAN single point, 11 runs: from 4 s (6 atoms, 128 k-points, spin-polarised) to 52 s (12 atoms, 192 k-points, spin-polarised, light settings) on 4 vCPUs, summing to 3.1 min.", "r²SCAN relaxation (6 atoms, 392 k-points, 4 steps): 9 s on 4 vCPUs (AMD EPYC 9R45).", "r²SCAN single point with band energies (6 atoms, 486 k-points, bands at 207 k-points): 22 s on 4 vCPUs (Intel Xeon 6975P-C).", "r²SCAN single point with density of states (6 atoms, 200 k-points, 1,600-point k-mesh for the density of states): 8 s on 4 vCPUs (Intel Xeon 6975P-C).", "r²SCAN+SOC single point with density of states (6 atoms, 200 k-points, 1,600-point k-mesh for the density of states): 26 s on 4 vCPUs (AMD EPYC 9R45).", "Together these used 17 vCPU-minutes."]}}